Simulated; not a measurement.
{"formula": "YAlSe3", "space_group": "Cm", "property": "relaxed structure and formation energy", "method": {"name": "r²SCAN+rVV10", "program": "dft"}, "notes": ["The hull is built from a list of measured and predicted phases of these elements, in the same method. Most of those were relaxed by a learned potential and then loosely by DFT, which in a few left the potential's cell as it was.", "In our tests the cohesive energies of 22 transition metals missed by 0.4 eV per atom on average, and a compound carries its elements' errors in proportion.", "A label such as Y1 counts that element's sites, in the structure's order.", "The formation energy is relative to hcp Y (ferromagnetic in r²SCAN+rVV10, unlike the real metal; the moments lower that metal by about 40 meV per Y atom), fcc Al and trigonal Se.", "The gap in r²SCAN+rVV10 is typically 20 to 30% too narrow, by our tests."], "structure": {"cell": {"a": 16.133, "b": 3.955, "c": 10.723, "beta": 126.13}, "sites": [["Y", "2a", 0, 0, 0], ["Y", "2a", 0.1904, 0, 0.4383], ["Al", "2a", 0.4638, 0, 0.346], ["Al", "2a", 0.4993, 0, 0.7284], ["Se", "2a", 0.1044, 0, 0.8538], ["Se", "2a", 0.3706, 0, 0.7832], ["Se", "2a", 0.3753, 0, 0.4601], ["Se", "2a", 0.6371, 0, 0.2042], ["Se", "2a", 0.6367, 0, 0.5634], ["Se", "2a", 0.9219, 0, 0.1875]], "relaxed_in": "r²SCAN+rVV10", "before_relaxation": {"source": "a calculated one from the Alexandria database", "space_group": "Cm", "cell": {"a": 16.438, "b": 3.99, "c": 10.858, "beta": 125.71}, "sites": [["Y", "2a", 0, 0, 0], ["Y", "2a", 0.1869, 0, 0.4325], ["Al", "2a", 0.4695, 0, 0.3569], ["Al", "2a", 0.4939, 0, 0.728], ["Se", "2a", 0.0987, 0, 0.8493], ["Se", "2a", 0.3698, 0, 0.7866], ["Se", "2a", 0.3747, 0, 0.4609], ["Se", "2a", 0.636, 0, 0.2018], ["Se", "2a", 0.6406, 0, 0.5669], ["Se", "2a", 0.9327, 0, 0.2009]]}}, "values": {"formation_energy_eV_per_atom": -1.542, "energy_above_hull_meV_per_atom": 52, "cohesive_energy_eV_per_atom": 4.78, "band_gap_eV": 1.66, "gap_is_direct": false, "least_direct_gap_eV": 1.75, "density_g_per_cm3": 4.24, "volume_Å3_per_atom": 27.63, "magnetic_order": "none", "dimensions_of_bonding": 3, "is_polar": true, "nearest_neighbours_Å": {"Al–Se": 2.34, "Y–Se": 2.8}, "neighbours": {"Y1": "6 Se at 2.81 to 2.94 Å [YSe₆ octahedron, angles 86 to 99°]", "Y2": "7 Se (6 at 2.80 to 3.07 and 1 at 3.50 Å)", "Al1 and Al2": "4 Se at 2.34 to 2.47 Å [AlSe₄, with angles of 94 to 119°]", "Se1 and Se3": "2 Al at 2.34 to 2.43 Å (107 to 109° apart) and 1 Y at 2.85 to 2.90 Å", "Se2": "1 Al at 2.47 Å and 3 Y (2 at 2.82 and 1 at 3.07 Å)", "Se4": "4 Y (2 at 2.81 and 2 at 2.90 Å)", "Se5": "1 Al at 2.36 Å and 2 Y at 2.80 Å", "Se6": "2 Al at 2.43 Å (109° apart) and 2 Y at 2.94 and 3.50 Å"}, "shortest_distances_of_other_pairs_Å": {"Y–Al": 3.51, "Al–Al": 3.79, "Y–Y": 3.81}, "lowest_mixture_of_other_formulas": [{"formula": "Y2Se3", "space_group": "Fddd", "share_of_atoms": 0.5, "formation_energy_eV_per_atom": -2.192, "structure_is_from": "the Materials Project"}, {"formula": "Al2Se3", "space_group": "Pnma", "share_of_atoms": 0.5, "formation_energy_eV_per_atom": -0.996, "structure_is_by_analogy": true}], "energy_above_that_mixture_meV_per_atom": 52}, "notes_on_the_results": {"notes": ["DFT reaches this structure both by itself and after a learned potential has taken the relaxation's first steps. No distortion of lower symmetry was looked for, except any that an order of spins or orbitals brings, so the crystal may be unstable against one.", "Through its 6 Se, Y1 shares a face with 1 Y, edges with 2 Y and 2 Al, and corners with 4 Y (Y–Se–Y 135 to 148°) and 2 Al. Through its 7 Se, Y2 shares a face with 1 Y, edges with 2 Y and 3 Al, and corners with 4 Y and 1 Al. Through its 4 Se, Al1 shares edges with 2 Y, and corners with 3 Y and 3 Al (Al–Se–Al 107 to 109°). Through its 4 Se, Al2 shares edges with 3 Y, and corners with 3 Al (Al–Se–Al 107 to 109°).", "Another structure of this formula, one from Alexandria in space group Pm, lies 27 meV per atom below the crystal. That structure has a formation energy of −1.569 eV per atom and 27.7 Å³ per atom, and is listed with 10 atoms in its primitive cell. On its own mesh of k-points, that structure's gap is 2.0 eV in r²SCAN+rVV10.", "The Al₂Se₃ in the mixture lies 5 meV per atom below a measured form, which is in space group Cc (COD 2310488).", "No moments survive from a start with parallel spins.", "The band gap is indirect, from the zone-boundary point k = (0, 0, 0.5) to the zone-boundary point k = (1, 0, 0). The least direct gap lies at the zone-boundary point k = (0, 0, 0.5). Here k is in the reciprocal axes of the conventional cell."], "on_the_method": {"known_error": "On compounds with a large volume per atom in our tests, it missed measured formation enthalpies by 0.06 eV per atom and volumes by 1.7% on average. Its competing phases and elements may have used any of our builds. Put on one zero, their energies agreed within 0.13 meV per atom in nine of ten, but about one magnetic run in fifty ended in another state."}}, "run_times": {"relaxation_and_ground_state": ["The learned potential PET-MAD, first guess at the structure, which DFT may not use (10 atoms): 15 s on 4 vCPUs (AMD EPYC).", "r²SCAN+rVV10 single point, 2 runs (10 atoms, 40 k-points, spin-polarised): 47 to 49 s each on 4 vCPUs (Intel Xeon).", "r²SCAN+rVV10 single point (10 atoms, 160 k-points): 14 s on 16 vCPUs (Intel Xeon).", "r²SCAN+rVV10 relaxation (10 atoms, 40 k-points, 6 steps): 11 s on 16 vCPUs (Intel Xeon).", "r²SCAN+rVV10 relaxation (10 atoms, 24 k-points, 7 steps): 51 s on 4 vCPUs (Intel Xeon).", "r²SCAN+rVV10 single point with band energies (10 atoms, 40 k-points, bands at 60 k-points): 10 s on 16 vCPUs (Intel Xeon).", "r²SCAN+rVV10 single point with band energies (10 atoms, 40 k-points, bands at 10 k-points): 28 s on 4 vCPUs (Intel Xeon).", "Together these used 22 vCPU-minutes."]}}